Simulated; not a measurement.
{"formula": "LaAsO3", "space_group": "P2_1/m", "property": "Seebeck coefficient against doping and temperature", "of": {"carriers": "holes"}, "method": {"name": "Boltzmann equation at a constant relaxation time, on r²SCAN's bands with spin–orbit coupling", "program": "The DFT code and BoltzTraP2 26.3.1"}, "notes": ["BoltzTraP2 interpolated the bands from 297 k-points that symmetry leaves distinct, and misses further points near the edges by about 1 meV.", "Each mass is that of one parabolic band with as many holes and the same conductivity or Seebeck coefficient.", "The values without an axis are for grains of all orientations side by side. In so low a symmetry the axes are the conductivity's principal ones, which are found anew at each doping and temperature.", "While one sign of carrier conducts, the coefficient depends on how the relaxation time changes with energy, and not on its length. The second set of values has scattering in proportion to the density of states, which in doped crystals missed measurements by more, nearly always falling short, and sometimes had the wrong sign.", "Doping only moves the Fermi level in the static crystal's bands, which is crude at 10²¹ per cm³. Phonon drag and polarons are left out, and whether the crystal can be so doped or so heated isn't calculated.", "The remaining notes are on the crystal's structure and ground state.", "The gap in r²SCAN is typically 20 to 30% too narrow, by our tests."], "caution": "Some of these results are doubtful; see the notes after them.", "values": {"net_doping_per_cm3": [1e+18, 1e+19, 1e+20, 1e+21], "seebeck_coefficient_microvolt_per_K": {"300 K": [602, 404, 213, 81], "600 K": [702, 504, 309, 139], "900 K": [757, 559, 362, 177]}, "seebeck_coefficient_with_scattering_by_density_of_states_microvolt_per_K": {"300 K": [557, 360, 168, 20], "600 K": [639, 441, 246, 82], "900 K": [697, 499, 303, 128]}, "seebeck_coefficient_by_axis_microvolt_per_K": {"best conducting": {"300 K": [604, 406, 216, 92], "600 K": [713, 515, 320, 151], "900 K": [769, 571, 374, 187]}, "second": {"300 K": [592, 394, 201, 45], "600 K": [667, 468, 271, 85], "900 K": [708, 509, 311, 120]}, "third": {"300 K": [643, 445, 250, 96], "600 K": [740, 542, 345, 165], "900 K": [791, 593, 395, 204]}}, "conductivity_over_relaxation_time_1e18_per_ohm_m_s": {"300 K": [0.022, 0.21, 2.1, 17], "600 K": [0.018, 0.18, 1.8, 16], "900 K": [0.016, 0.16, 1.6, 14]}, "conductivity_over_relaxation_time_by_axis_1e18_per_ohm_m_s": {"best conducting": {"300 K": [0.041, 0.41, 4.0, 36], "600 K": [0.037, 0.37, 3.6, 34], "900 K": [0.034, 0.34, 3.4, 32]}, "second": {"300 K": [0.021, 0.21, 2.0, 12], "600 K": [0.015, 0.15, 1.4, 9.6], "900 K": [0.011, 0.11, 1.0, 7.5]}, "third": {"300 K": [0.0029, 0.029, 0.31, 3.6], "600 K": [0.0034, 0.034, 0.34, 3.5], "900 K": [0.0035, 0.035, 0.35, 3.5]}}, "fermi_level_below_the_valence_band_top_eV": {"300 K": [-0.12, -0.06, 0.01, 0.13], "600 K": [-0.3, -0.18, -0.06, 0.1], "900 K": [-0.5, -0.32, -0.14, 0.07]}, "conductivity_mass_in_electron_masses": {"300 K": [1.3, 1.3, 1.3, 1.6], "600 K": [1.5, 1.5, 1.6, 1.8], "900 K": [1.8, 1.8, 1.8, 2.0]}, "seebeck_mass_in_electron_masses": {"300 K": [2.3, 2.3, 2.3, 2.8], "600 K": [2.5, 2.5, 2.5, 2.7], "900 K": [2.6, 2.6, 2.6, 2.6]}, "highest_power_factor_over_relaxation_time_1e10_W_per_m_K2_s": {"300 K": 11, "600 K": 30, "900 K": 45}, "doping_at_that_power_factor_per_cm3": {"300 K": 1e+21, "600 K": 9e+20, "900 K": 1e+21}, "seebeck_coefficient_at_that_power_factor_microvolt_per_K": {"300 K": 81, "600 K": 144, "900 K": 177}, "with_a_coefficient_of_at_least_100_microvolt_per_K": {"highest_power_factor_over_relaxation_time_1e10_W_per_m_K2_s": {"300 K": 11}, "doping_at_that_power_factor_per_cm3": {"300 K": 3e+20}, "seebeck_coefficient_at_that_power_factor_microvolt_per_K": {"300 K": 131}}, "gap_of_these_bands_eV": 3.18}, "structure": {"cell": {"a": 4.444, "b": 5.321, "c": 6.231, "beta": 105.59}, "sites": [["La", "2e", 0.1629, 0.25, 0.2966], ["As", "2e", 0.4223, 0.25, 0.8532], ["O", "2e", 0.8272, 0.25, 0.8797], ["O", "4f", 0.3071, 0.0031, 0.6581]], "relaxed_in": "r²SCAN", "starting_structure": "a calculated one from the Materials Project"}, "ground_state": {"method": "r²SCAN", "program": "dft", "energy_above_hull_meV_per_atom": 0, "magnetic_order": "none"}, "notes_on_the_results": {"notes": ["The bands have a gap of 3.18 eV, against a gap of 3.18 eV without spin–orbit coupling. r²SCAN puts empty f bands too low and filled ones too high, so these results would be unreliable if the narrow f bands of La lay near a band edge, which this calculation doesn't tell.", "Within 0.3 eV of their top, the valence bands have maxima at the zone-boundary point k = (0.5, 0, −0.5) (one valley) and at the zone-boundary point k = (0.5, 0, 0) (one valley, 0.14 eV lower). Here k is in the reciprocal axes of the conventional cell. Valleys with a barrier of under 15 meV between them count as one.", "The highest power factor is sought among the dopings of 10¹⁷ to 10²¹ per cm³ that give the coefficient the carriers' own sign, and leave the Fermi level within 0.5 eV of the gap. At 300 and 900 K it is still rising at one of those limits. At 300 K its coefficient is under 100 μV/K in size, so the carriers' own conduction of heat would leave a poor thermoelectric."], "on_the_method": {"known_error": "In our only tests with gaps over 1 eV in r²SCAN, on three oxides and TiCoSb, whose gaps reach 2.2 eV, it fell short of all 14 measured coefficients, typically by a third."}}, "run_times": {"this_property": ["r²SCAN+SOC single point with band energies, 3 runs (10 atoms, 60 k-points): from 11 s (bands at 36 k-points) to 34 s (bands at 201 k-points) on 16 vCPUs (AMD EPYC), summing to 64 s.", "BoltzTraP2, band interpolation and Boltzmann transport (10 atoms, 11 bands, 297 irreducible k-points): 8 s on 4 vCPUs (AMD EPYC).", "BoltzTraP2, band interpolation and search for valleys (10 atoms, 11 bands, 297 irreducible k-points): 4 s on 4 vCPUs (AMD EPYC).", "Together these used 18 vCPU-minutes."]}}